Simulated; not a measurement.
{"formula": "C20H28N4NiO14", "space_group": "P-1", "property": "surface energy and band edges", "of": {"face": "(0 0 1)", "termination": "H, with H (out of CHO) at 0.45 Å, HN (out of H2N) at 0.91 Å, H (out of H2N) at 1.21 Å, C at 1.44 Å, CO (out of CHO) at 1.74 Å, H at 1.98 Å, H at 2.09 Å and C at 2.32 Å beneath it as cut"}, "method": {"name": "r²SCAN+rVV10 on a slab, with HSE06 for the band edges that are marked so", "program": "dft", "known_error": "Magnets with a gap are untested, and on ten faces of other crystals ionisation energies were on average 0.8 eV too low in r²SCAN and 0.4 eV off in HSE06, and up to 1.7 and 1.1 too low."}, "notes": ["The slab was started in the crystal's magnetic order, and no other was tried at the face.", "Layers, chains or molecules can stay where the learned potential left them, with forces under the limit, so the outer atoms' moves are unsure.", "The moments are sizes, for each element's outermost atoms, however deep those lie. Each is within a sphere whose radius is about 0.4 of its atom's shortest bond, so a change in that bond at the face changes the value by that alone.", "The cut isn't flat, but goes round some atoms.", "The cut breaks only hydrogen bonds, 6.3 H···O (1.70 to 1.82 Å) per nm², for the two new faces together.", "The slab's atoms weren't shaken in DFT, so any distortion that orders the orbitals at the face may have been missed. In our tests with a U on six faces whose ions have a choice of orbitals, shaking lowered two surface energies, by 12 and 23%.", "The slab is bare and stoichiometric. A learned potential (PET-OMat) chose its cut and starting positions, from which r²SCAN+rVV10 relaxed it, with its middle held. A reconstruction may have been missed.", "The remaining notes are on the crystal's structure and ground state.", "Without a U, the gap in r²SCAN+rVV10 of a compound with moments on an open d shell can be several times too narrow.", "r²SCAN+rVV10 can choose the wrong magnetic order, or give one to a crystal that really has none."], "caution": "The crystal's structure or ground state is in some doubt; see the notes after the results.", "structure": {"cell": {"a": 7.003, "b": 9.157, "c": 10.55, "alpha": 114.84, "beta": 106.99, "gamma": 93.77}, "sites": [["N", "2i", 0.1223, 0.5096, 0.2277], ["N", "2i", 0.2655, 1.0039, 0.5168], ["H", "2i", 0.0625, 0.9101, 0.7702], ["H", "2i", 0.0653, 0.4629, 0.3895], ["H", "2i", 0.1057, 0.3868, 0.159], ["H", "2i", 0.1423, 0.7604, 0.5719], ["H", "2i", 0.1645, 0.1944, 0.2933], ["H", "2i", 0.185, 0.5714, 0.074], ["H", "2i", 0.2636, 0.0435, 0.6224], ["H", "2i", 0.2619, 0.8705, 0.2366], ["H", "2i", 0.2415, 0.3449, 0.746], ["H", "2i", 0.3202, 0.0853, 0.4869], ["H", "2i", 0.3238, 0.8775, 0.9841], ["H", "2i", 0.3932, 0.0482, 0.1203], ["H", "2i", 0.3906, 0.3598, 0.5244], ["H", "2i", 0.4824, 0.3074, 0.4007], ["Ni", "1a", 0, 0, 0], ["C", "2i", 0.1073, 0.5601, 0.3638], ["C", "2i", 0.147, 0.7237, 0.4612], ["C", "2i", 0.1763, 0.621, 0.1844], ["C", "2i", 0.2114, 0.8438, 0.4216], ["C", "2i", 0.2195, 0.786, 0.2762], ["C", "2i", 0.2383, 0.1914, 0.9108], ["C", "2i", 0.3565, 0.4127, 0.857], ["C", "2i", 0.3839, 0.3465, 0.9564], ["C", "2i", 0.4298, 0.6407, 0.7932], ["C", "2i", 0.4695, 0.5667, 0.8993], ["O", "2i", 0.0286, 0.1638, 0.2143], ["O", "2i", 0.1447, 0.1993, 0.9992], ["O", "2i", 0.2117, 0.0693, 0.7888], ["O", "2i", 0.2843, 0.948, 0.0692], ["O", "2i", 0.3877, 0.2624, 0.4345], ["O", "2i", 0.4069, 0.5509, 0.6591], ["O", "2i", 0.4204, 0.7905, 0.846]], "relaxed_in": "r²SCAN+rVV10", "starting_structure": "a measured one from the Crystallography Open Database", "slab": {"atoms": 201, "thickness_A": 26.9, "surface_cell": {"a": 7.0, "b": 9.16, "gamma": 93.8}}}, "values": {"surface_energy_J_per_m2": 0.32, "ionisation_energy_eV": 4.23, "electron_affinity_eV": 1.47, "ionisation_energy_hse06_eV": 5.36, "electron_affinity_hse06_eV": 1.11, "gap_at_face_eV": 2.75, "tensile_surface_stress_averaged_over_directions_N_per_m": 0.2, "outer_atoms_move_out_from_slab_middle_A": {"H": -0.11}, "moment_within_spheres_of_topmost_atoms_μB": {"Ni": 1.68}, "their_moment_within_spheres_in_the_crystal_μB": {"Ni": 1.68}}, "ground_state": {"method": "r²SCAN+rVV10", "program": "dft", "energy_above_hull_meV_per_atom": 121, "magnetic_order": "ferromagnetic", "kind_of_order_is_decided_in_this_method": false}, "notes_on_the_results": {"notes": ["The remaining notes are on the crystal's structure and ground state.", "Its volume ends 5% smaller than in the measured structure from which it began. The calculation leaves out thermal and zero-point expansion.", "The magnetic order is undecided, since the lowest states are too close to rank with confidence. The spins lie 7.0 Å or more apart and hardly couple, so they would be paramagnetic at all but the lowest temperatures.", "The gap depends on the order: in r²SCAN+rVV10 and on the same k-points, another state, with opposed spins and no net moment, has a gap that is 0.08 eV wider."]}, "run_times": {"this_property": ["The learned potential PET-OMat, first guess at the structure, which DFT may not use (67 atoms): 25 s on 4 vCPUs (Intel Xeon).", "The learned potential PET-OMat, screening and relaxations of candidate slabs, 4 runs: from 8 s (at most 96 atoms) to 14 min (at most 200 atoms, 6 faces) on 16 vCPUs, summing to 19 min.", "r²SCAN+rVV10 relaxation in a fixed cell, 4 runs (spin-polarised, cell with vacuum): from 3.4 min (134 atoms, 6 k-points, 17 steps) to 6.4 min (134 atoms, 4 k-points, 17 steps) on 16 vCPUs (Intel Xeon), summing to 21 min.", "r²SCAN+rVV10 single point, 8 runs (spin-polarised): from 21 s (67 atoms, 20 k-points) to 2.4 min (201 atoms, 9 k-points, cell with vacuum) on 16 vCPUs (Intel Xeon), summing to 9.3 min.", "r²SCAN+rVV10 single point with band energies, 3 runs (spin-polarised): from 16 s (67 atoms, 12 k-points, bands at 1 k-point) to 4.0 min (201 atoms, 4 k-points, bands at 14 k-points, cell with vacuum) on 16 vCPUs (Intel Xeon), summing to 7.5 min.", "HSE06 single point with band energies (67 atoms, 12 k-points, bands at 3 k-points, spin-polarised): 75 s on 32 vCPUs (Intel Xeon).", "HSE06 single point, 2 runs (134 atoms, 4 k-points, spin-polarised, cell with vacuum): 5.8 to 6.0 min each on 16 vCPUs (Intel Xeon).", "Together these used 19 vCPU-hours.", "These runs were for 2 cuts of its faces together."]}}